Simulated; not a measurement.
{"formula": "Ba3W2O9", "space_group": "R-3c", "property": "Seebeck coefficient against doping and temperature", "of": {"carriers": "holes"}, "method": {"name": "Boltzmann equation at a constant relaxation time, on r²SCAN's bands with spin–orbit coupling", "program": "The DFT code and BoltzTraP2 26.3.1"}, "notes": ["BoltzTraP2 interpolated the bands from 39 k-points that symmetry leaves distinct, and misses further points near the edges by about 2 meV.", "Each mass is that of one parabolic band with as many holes and the same conductivity or Seebeck coefficient.", "The values without an axis are for grains of all orientations side by side.", "While one sign of carrier conducts, the coefficient depends on how the relaxation time changes with energy, and not on its length. The second set of values has scattering in proportion to the density of states, which in doped crystals missed measurements by more, nearly always falling short, and sometimes had the wrong sign.", "The highest power factor is sought among the dopings of 10¹⁷ to 10²¹ per cm³ that give the coefficient the carriers' own sign, and leave the Fermi level within 0.5 eV of the gap.", "Doping only moves the Fermi level in the static crystal's bands, which is crude at 10²¹ per cm³. Phonon drag and polarons are left out, and whether the crystal can be so doped or so heated isn't calculated.", "The remaining notes are on the crystal's structure and ground state.", "In a wide-gap oxide of Ti, V, Nb, Ta, Mo or W, the gap in r²SCAN is typically 0 to 15% below the measured edge of absorption, by our tests."], "caution": "Some of these results are doubtful; see the notes after them.", "values": {"net_doping_per_cm3": [1e+18, 1e+19, 1e+20, 1e+21], "seebeck_coefficient_microvolt_per_K": {"300 K": [680, 481, 284, 95], "600 K": [744, 546, 347, 151], "900 K": [786, 588, 390, 192]}, "seebeck_coefficient_with_scattering_by_density_of_states_microvolt_per_K": {"300 K": [632, 434, 239, 53], "600 K": [704, 505, 307, 109], "900 K": [750, 552, 354, 155]}, "seebeck_coefficient_by_axis_microvolt_per_K": {"a": {"300 K": [681, 483, 286, 97], "600 K": [744, 546, 348, 150], "900 K": [783, 585, 387, 188]}, "c": {"300 K": [678, 480, 283, 92], "600 K": [743, 545, 347, 151], "900 K": [790, 591, 393, 197]}}, "conductivity_over_relaxation_time_1e18_per_ohm_m_s": {"300 K": [0.0055, 0.055, 0.55, 4.6], "600 K": [0.0033, 0.033, 0.33, 2.7], "900 K": [0.002, 0.019, 0.19, 1.7]}, "conductivity_over_relaxation_time_by_axis_1e18_per_ohm_m_s": {"a": {"300 K": [0.0047, 0.047, 0.46, 3.9], "600 K": [0.0028, 0.028, 0.28, 2.3], "900 K": [0.0017, 0.017, 0.16, 1.4]}, "c": {"300 K": [0.0072, 0.072, 0.71, 6.0], "600 K": [0.0043, 0.043, 0.42, 3.4], "900 K": [0.0025, 0.025, 0.25, 2.2]}}, "fermi_level_below_the_valence_band_top_eV": {"300 K": [-0.14, -0.08, -0.02, 0.06], "600 K": [-0.35, -0.23, -0.11, 0.02], "900 K": [-0.59, -0.41, -0.23, -0.05]}, "conductivity_mass_in_electron_masses": {"300 K": [5.1, 5.1, 5.1, 6.1], "600 K": [8.5, 8.5, 8.7, 10], "900 K": [14, 14, 15, 17]}, "seebeck_mass_in_electron_masses": {"300 K": [4.2, 4.2, 4.2, 3.4], "600 K": [3.5, 3.5, 3.4, 3.1], "900 K": [3.2, 3.2, 3.2, 3.0]}, "highest_power_factor_over_relaxation_time_1e10_W_per_m_K2_s": {"300 K": 6.0, "600 K": 6.6, "900 K": 6.2}, "doping_at_that_power_factor_per_cm3": {"300 K": 4e+20, "600 K": 6e+20, "900 K": 9e+20}, "seebeck_coefficient_at_that_power_factor_microvolt_per_K": {"300 K": 175, "600 K": 193, "900 K": 199}, "gap_of_these_bands_eV": 3.88}, "structure": {"cell": {"a": 10.158, "c": 13.996}, "sites": [["Ba", "18e", 0.3291, 0, 0.25], ["W", "12c", 0, 0, 0.145], ["O", "18e", 0.8549, 0, 0.25], ["O", "36f", -0.0014, 0.1604, 0.0897]], "relaxed_in": "r²SCAN", "starting_structure": "a measured one from the Crystallography Open Database"}, "ground_state": {"method": "r²SCAN", "program": "dft", "energy_above_hull_meV_per_atom": 0, "magnetic_order": "none"}, "notes_on_the_results": {"notes": ["The holes are so heavy that they may hop rather than move in bands, which the calculation assumes.", "The bands have a gap of 3.88 eV, against a gap of 3.93 eV without spin–orbit coupling.", "Within 0.3 eV of their top, the valence bands have maxima at Γ (one valley), at the zone-boundary point k = (0.5, 0, 0.5) (3 valleys, 0.14 eV lower) and at the zone-boundary point k = (0, 0.5, 1) (one valley, 0.23 eV lower). Here k is in the reciprocal axes of the conventional cell. Valleys with a barrier of under 15 meV between them count as one."], "on_the_method": {"known_error": "In our only tests with gaps over 1 eV in r²SCAN, on three oxides and TiCoSb, whose gaps reach 2.2 eV, it fell short of all 14 measured coefficients, typically by a third."}}, "run_times": {"this_property": ["r²SCAN+SOC single point with band energies, 2 runs (28 atoms, 3×3×3 k-mesh): 20 s (bands at 16 k-points) and 62 s (bands at 55 k-points) on 16 vCPUs (AMD EPYC).", "BoltzTraP2, band interpolation and Boltzmann transport (28 atoms, 28 bands, 39 irreducible k-points): 7 s on 4 vCPUs (AMD EPYC).", "BoltzTraP2, band interpolation and search for valleys (28 atoms, 28 bands, 39 irreducible k-points): 2 s on 4 vCPUs (AMD EPYC).", "Together these used 22 vCPU-minutes."]}}